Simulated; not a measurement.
{"formula": "Ca2Ag4Ga5", "space_group": "Immm", "property": "electric field gradients and quadrupole couplings", "method": {"name": "r²SCAN", "program": "dft", "known_error": "In our tests on 74 crystals, 83 quadrupole couplings of various elements lay typically 10% from the measured ones, and within 25% four times in five, though small ones can be far off."}, "notes": ["The gradients are for atoms at rest. Vzz is the tensor's principal value of largest size. A coupling is the size of eQVzz/h, for the isotope's tabulated quadrupole moment Q (Stone, IAEA, INDC(NDS)-0833, 2021). A site's number counts its element's sites in the structure's order."], "caution": "Some of these results are doubtful; see the notes after them.", "structure": {"cell": {"a": 5.348, "b": 9.282, "c": 8.88}, "sites": [["Ca", "4i", 0, 0, 0.2368], ["Ag", "8l", 0, 0.3346, 0.2488], ["Ga", "2b", 0, 0.5, 0.5], ["Ga", "8n", 0.2525, 0.2714, 0]], "relaxed_in": "r²SCAN", "starting_structure": "a calculated one from the Alexandria database"}, "values": {"sites": {"Ca": {"Vzz_1e21_V_per_m2": 1.88, "asymmetry": 0.23, "isotope": "43Ca", "quadrupole_coupling_size_MHz": 1.85, "highest_NQR_line_MHz": 0.395}, "Ag": {"Vzz_1e21_V_per_m2": -5.96, "asymmetry": 0.19}, "Ga1": {"Vzz_1e21_V_per_m2": -4.51, "asymmetry": 0.53, "Vzz_axis": "along c", "isotope": "69Ga", "quadrupole_coupling_size_MHz": 18.7, "highest_NQR_line_MHz": 9.75}, "Ga2": {"Vzz_1e21_V_per_m2": -5.65, "asymmetry": 0.98, "isotope": "69Ga", "quadrupole_coupling_size_MHz": 23.3, "highest_NQR_line_MHz": 13.4}}}, "ground_state": {"method": "r²SCAN", "program": "dft", "energy_above_hull_meV_per_atom": 106, "magnetic_order": "none"}, "notes_on_the_results": {"notes": ["At Ga1, a coarser mesh of k-points changes the gradient by 6%.", "At Ga2, a coarser mesh of k-points changes the gradient by 6%.", "By Löwdin's projections, Ga1's p orbital along the axis of Vzz holds 1.05 electrons, and the two across it 0.78 each on average; Ga2's p orbital along the axis of Vzz holds 0.99 electrons, and the two across it 0.74 each on average. These counts move charge from anions to cations, so they compare only between sites with like neighbours, and to about 0.03 electron. In our tests such counts followed large changes of a gradient, but not always those of about 10%.", "At Ca and Ag, a coarser mesh of k-points may change the gradient by up to a quarter, or by 0.04 × 10²¹ V/m² where it is small.", "Where the asymmetry is near 1, Vzz's sign and axis say little.", "The remaining notes are on the crystal's structure and ground state.", "The crystal's relaxation moved far from the starting structure."]}, "run_times": {"this_property": ["r²SCAN single point with electric field gradients, 2 runs (11 atoms): 16 s (500 k-points) and 26 s (864 k-points) on 16 vCPUs (Intel Xeon).", "r²SCAN single point (11 atoms, 500 k-points): 11 s on 16 vCPUs (AMD EPYC).", "Together these used 14 vCPU-minutes."]}}